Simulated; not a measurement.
{"formula": "Sr3Fe2TiO9", "space_group": "P-3m1", "property": "relaxed structure and formation energy", "method": {"name": "r²SCAN+U (U = 2.5 eV on Fe and 1.4 eV on Ti)", "program": "dft", "known_error": "On oxides and halides with a U in our tests, it missed measured formation enthalpies by 0.03 eV per atom and volumes by 1% on average. Its competing phases and elements may have used any of our builds. Put on one zero, their energies agreed within 0.13 meV per atom in nine of ten, but about one magnetic run in fifty ended in another state."}, "notes": ["A learned potential took the relaxation's first steps, and DFT finished it. No distortion of lower symmetry was looked for, except any that an order of spins or orbitals brings, so the crystal may be unstable against one.", "The hull is built from a list of measured and predicted phases of these elements, in the same method. Most of those were relaxed by a learned potential and then loosely by DFT, which in a few left the potential's cell as it was.", "The energies of the metals with a U, and of O₂, F₂ and Cl₂, each have a shift that is fitted to measured formation enthalpies.", "The states at the Fermi level are averaged over about 0.1 eV.", "A label such as Sr1 counts that element's sites, in the structure's order.", "The formation energy is relative to fcc Sr (ferromagnetic in r²SCAN, unlike the real metal; the moments lower that metal by about 8 meV per Sr atom), Fe's fitted energy, Ti's fitted energy and O₂'s fitted energy.", "Our list of phases has no other structure of this formula, so none was compared.", "r²SCAN+U can choose the wrong magnetic order, or give one to a crystal that really has none."], "caution": "Some of these results are doubtful; see the notes after them.", "values": {"formation_energy_eV_per_atom": -2.63, "energy_above_hull_meV_per_atom": 14, "band_gap_eV": 0.0, "states_at_fermi_level_per_eV_per_atom": 0.07, "unenhanced_sommerfeld_coefficient_mJ_per_K2_per_mol_of_atoms": 0.17, "density_g_per_cm3": 5.41, "volume_Å3_per_atom": 11.59, "magnetic_order": "ferromagnetic", "kind_of_order_is_decided_in_this_method": true, "net_moment_μB_per_formula_unit": 8.0, "dimensions_of_bonding": 3, "is_polar": false, "nearest_neighbours_Å": {"Fe–O": 1.92, "Ti–O": 1.95, "Sr–O": 2.72}, "neighbours": {"Sr1": "12 O (6 at 2.73 and 6 at 2.74 Å) [SrO₁₂ cuboctahedron]", "Sr2": "12 O (3 at 2.72, 6 at 2.74 and 3 at 2.75 Å) [SrO₁₂ cuboctahedron]", "Fe": "6 O (3 at 1.92 and 3 at 1.94 Å) [FeO₆ octahedron]", "Ti": "6 O at 1.95 Å [TiO₆ octahedron]", "O1": "2 Fe at 1.94 Å (180° apart) and 4 Sr (2 at 2.72 and 2 at 2.74 Å)", "O2": "1 Fe at 1.92 Å, 1 Ti at 1.95 Å (Fe–O–Ti 180°) and 4 Sr (1 at 2.73, 2 at 2.74 and 1 at 2.75 Å)"}, "shortest_distances_of_other_pairs_Å": {"Sr–Fe": 3.34, "Sr–Ti": 3.35, "Sr–Sr": 3.86, "Fe–Ti": 3.87, "Fe–Fe": 3.87}, "lowest_mixture_of_other_formulas": [{"formula": "SrFeO3", "space_group": "Pm-3m", "share_of_atoms": 0.667, "formation_energy_eV_per_atom": -2.236, "structure_is_from": "the Materials Project"}, {"formula": "SrTiO3", "space_group": "I4/mcm", "share_of_atoms": 0.333, "formation_energy_eV_per_atom": -3.459, "structure_is_from": "the Materials Project"}], "energy_above_that_mixture_meV_per_atom": 14}, "structure": {"cell": {"a": 5.475, "c": 6.697}, "sites": [["Sr", "1a", 0, 0, 0], ["Sr", "2d", "1/3", "2/3", 0.3313], ["Fe", "2d", "1/3", "2/3", 0.8332], ["Ti", "1b", 0, 0, 0.5], ["O", "3e", 0.5, 0, 0], ["O", "6i", 0.1674, 0.8326, 0.6681]], "relaxed_in": "r²SCAN+U (U = 2.5 eV on Fe and 1.4 eV on Ti)", "before_relaxation": {"source": "a calculated one from the Alexandria database", "space_group": "P-3m1", "cell": {"a": 5.554, "c": 6.804}, "sites": [["Sr", "1a", 0, 0, 0], ["Sr", "2d", "1/3", "2/3", 0.3315], ["Fe", "2d", "1/3", "2/3", 0.8332], ["Ti", "1b", 0, 0, 0.5], ["O", "3e", 0.5, 0, 0], ["O", "6i", 0.1665, 0.8335, 0.6663]]}}, "notes_on_the_results": {"notes": ["Through its 12 O, Sr1 shares faces with 6 Sr, 6 Fe and 2 Ti, and corners with 12 Sr. Through its 12 O, Sr2 shares faces with 6 Sr, 5 Fe and 3 Ti, and corners with 12 Sr. Through its 6 O, Fe shares faces with 8 Sr, and corners with 3 Fe (Fe–O–Fe 180°) and 3 Ti. Through its 6 O, Ti shares faces with 8 Sr, and corners with 6 Fe.", "The Fe ions lie on a symmetry axis and, by a rough count from the net moment, may have their d level partly filled, and no run started from a Jahn–Teller distortion that alternates from ion to ion. So r²SCAN+U could have missed a gap that needs such a distortion, or an order of the orbitals or charges.", "Occupations of the d shells' natural orbitals, out of 1 for each spin, with U = 2.5 eV on Fe and 1.4 eV on Ti: Fe, majority 1.00 × 3, 0.87 × 2 and minority 0.30 × 2, 0.16 × 3; Ti, majority 0.30 × 2, 0.19 × 3 and minority 0.27 × 2, 0.19 × 3.", "The electrons with a U may settle in several states, and this is the lowest that a search found in this cell.", "It has no gap, as the valence and conduction bands overlap, by at least 0.44 eV.", "The crystal comes out as a metal with its U, which suits insulators: a U favours moments, and an order of charges or orbitals that would open a gap can be missed."]}, "run_times": {"relaxation_and_ground_state": ["The learned potential PET-OMat, first guess at the structure, which DFT may not use (15 atoms): 9 s on 4 vCPUs (AMD EPYC).", "r²SCAN+U single point (15 atoms, 72 k-points, spin-polarised): 11 s on 4 vCPUs (AMD EPYC).", "r²SCAN+U search for the lowest filling of the orbitals, 2 runs (15 atoms, 18 k-points, spin-polarised, light settings): 9 to 62 s each on 4 vCPUs (AMD EPYC).", "r²SCAN+U single point, 14 runs (15 atoms, spin-polarised): from 7 s (36 k-points, light settings) to 32 s (72 k-points) on 4 vCPUs (AMD EPYC), summing to 4.5 min.", "r²SCAN+U single point, 10 runs (spin-polarised): from 11 s (30 atoms, 72 k-points, light settings) to 61 s (60 atoms, 96 k-points, light settings) on 16 vCPUs (AMD EPYC), summing to 3.9 min.", "r²SCAN+U relaxation, 2 runs (spin-polarised): 20 s (15 atoms, 288 k-points, 6 steps) and 29 s (30 atoms, 144 k-points, 4 steps) on 16 vCPUs (AMD EPYC).", "r²SCAN+U single point (15 atoms, 144 k-points, light settings): 11 s on 4 vCPUs (AMD EPYC).", "r²SCAN+U single point with band energies, 4 runs (15 atoms, 486 k-points, spin-polarised): from 14 s (bands at 30 k-points) to 40 s (bands at 441 k-points) on 16 vCPUs (AMD EPYC), summing to 95 s.", "Together these used 2.1 vCPU-hours."]}}